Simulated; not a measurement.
{"formula": "Sr2Nb2O7", "space_group": "Cmc2_1", "property": "lattice thermal conductivity", "of": {"temperature_K": 300}, "method": {"name": "harmonic phonons by finite displacements in r²SCAN", "program": "Our DFT code for the forces and phonopy 4.13 for the interpolation, with our own scripts for the force constants and sums", "known_error": "In our tests of r²SCAN, 11 of 136 crystals with a measured structure had an imaginary mode, and in 7 crystals whose lowest mode was at 20i to 73i cm⁻¹, VASP's lay within 9 cm⁻¹ of it."}, "notes": ["Wavevectors q are in the reciprocal axes of the conventional cell.", "The remaining notes are on the crystal's structure and ground state.", "In a wide-gap oxide of Ti, V, Nb, Ta, Mo or W, the gap in r²SCAN is typically 0 to 15% below the measured edge of absorption, by our tests."], "structure": {"cell": {"a": 3.961, "b": 26.878, "c": 5.736}, "sites": [["Sr", "4a", 0, 0.0515, 0], ["Sr", "4a", 0, 0.2078, 0.4339], ["Nb", "4a", 0, 0.3383, 0.4677], ["Nb", "4a", 0, 0.4418, 0.9989], ["O", "4a", 0, 0.0486, 0.5266], ["O", "4a", 0, 0.1508, 0.0029], ["O", "4a", 0, 0.2855, 0.6798], ["O", "4a", 0, 0.3001, 0.2057], ["O", "4a", 0, 0.3895, 0.7949], ["O", "4a", 0, 0.4073, 0.3028], ["O", "4a", 0, 0.4923, 0.7522]], "relaxed_in": "r²SCAN", "starting_structure": "a measured one from the Crystallography Open Database"}, "values": {"conductivity_W_per_m_K": null}, "ground_state": {"method": "r²SCAN", "program": "our DFT code", "energy_above_hull_meV_per_atom": 0, "magnetic_order": "none"}, "notes_on_the_results": {"notes": ["No conductivity was calculated, since the Boltzmann equation needs every phonon to be real.", "There are imaginary modes at 1 of the 6 wavevectors that were calculated. The lowest calculated mode is 53i cm⁻¹ at q = (1/2, 1/2, 0). It has 77% of its kinetic energy on O and 22% on Sr. O moves furthest. So the crystal would distort at 0 K, unless zero-point motion prevents it. Heat can make such a structure stable, which harmonic phonons can't show."]}, "run_times": {"this_property": ["Our DFT code, r²SCAN single point (22 atoms, 120 k-points): 51 s on 4 vCPUs (AMD EPYC).", "Our DFT code, r²SCAN single point, 176 runs: from 14 s (22 atoms, 120 k-points) to 53 s (44 atoms, 60 k-points) on 16 vCPUs, summing to 1.8 h.", "Our DFT code, r²SCAN DFPT permittivity and Born charges with their ground state (22 atoms, 40 k-points, further k-points of its own for the field's response): 29 s on 16 vCPUs (AMD EPYC).", "phonopy, phonon spectrum and thermal properties from given force constants (22 atoms): 16 s on 4 vCPUs (Intel Xeon).", "phonopy, phonon density of states from given force constants (22 atoms): 6 s on 4 vCPUs (Intel Xeon).", "Together these used 29 vCPU-hours."]}}